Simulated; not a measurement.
{"step": "Si–Si + H₂O → Si–OH + H–Si", "site": "one of the stack's own Si–Si bonds", "place": "1.0 Å into the Si from interface 1, Si(001) under Si₄O₅N₂", "stack": "Si₄O₅N₂ on Si(001)", "series": ["the reactions of one bond (at Si109–Si110, one of the stack's own Si–Si bonds) in a stack of Si₄O₅N₂ on Si(001), by the reagent"], "model": "The clean cell has 236 atoms and is 11.5 × 11.5 Å in the plane. It repeats 18 Å of Si and 11 Å of amorphous Si₄O₅N₂, with no vacuum. In the plane the Si has r²SCAN's lattice constant (a = 5.444 Å). The film is one small, fully bonded network of about 2.4 g/cm³, which stands in for the glass. The channel's atoms with one, two and three bonds to O or N number 4, 4 and 1 at interface 1, and 4, 5 and 3 at interface 2. The cell is one of 48 networks that were annealed by switching bonds under a model of springs, with six H atoms on chosen sorts of site. The learned potential PET-MAD relaxed the lowest, and r²SCAN chose among eight for a low energy, a clean gap, a small field in the channel and a usual density. The cell was aged until 47 anneals and pushes with PET-MAD proposed nothing that r²SCAN put 0.01 eV lower. r²SCAN then relaxed its atoms and its period. A real interface has many local structures, and this is only one.", "method": "Plane-wave PAW DFT in our DFT code, with waves that fade out about a cutoff of 510 eV and end at 561, the one k-point (¼, ¼, ¼) and 0.01 eV of Gaussian smearing. A model of springs sketched routes for this step, with its possible partners and the sides from which they meet. A learned potential followed those, and proposed 4 routes. The meta-GGA r²SCAN took a single point at each one's top, and relaxed the ends of each, with all atoms free in a fixed lattice. It ran a climbing-image nudged elastic band of five inner images on 3 of them, and the one with about the lowest top is given, with a preference for the named bonds and for low ends. The screened hybrid HSE06 then relaxed that route's ends and band again. The values in the double range-separated hybrid HISS are single points on HSE06's structures. The values in r²SCAN+rVV10 and the GGA RPBE are single points on r²SCAN's structures. The periodic images of each stage's fitted dipole are removed by this study's own model of layered dielectrics. Every functional's start, top and end were solved with a search for lower electronic states. This is one step at one site of one model, and another mechanism can be lower. The energies have no vibrations, tunnelling or temperature.", "known_errors": "Against 10 measured activation energies of H₂'s reaction with dangling bonds and of the H's loss, with zero-point terms, HSE06 was 0.35 eV off on average (16% of their size). That missed our marks, but beat predicting no change between like cases. The others' mean misses were: HISS 0.36 eV (17%), r²SCAN 0.39 eV (18%). At the Si and Ge of a channel, its barriers counted from H₂ in the gas were on average 0.33 eV too low (21%), and its energies to free an H atom 0.48 eV too high (18%). Some of the measured barriers count from H₂ dissolved in the oxide, which could move that first error by 0.1 eV (6%) either way. Those are all in Si, SiGe, SiC or SiO₂, and no other material's, passivant's or step's energy was checked. In 162 cases drawn at random, a wider search from another seed found a top over 0.1 eV lower in r²SCAN for 11, by up to 1.05 eV (65% of its barrier). In 124 cases, VASP's r²SCAN barrier on the same structures differed by 0.01 eV on average (0.9%).", "conventions": "The reaction energy is the end's less the start's. Each is this route's own local minimum, with the reactants or the products side by side, and their lowest form can lie well under it. Atoms keep their numbers in the clean stack, but for added ones and the site's own H, which follow those, and z runs across the layers. Each near atom is given in one periodic image, so a bond may cross the cell's edge. An IAO charge is an atom's charge in our DFT code's intrinsic atomic orbitals.", "bonds_in_HSE06": {"broken": ["Si109–Si110", "O237–H239"], "formed": ["Si109–H239", "Si110–O237"]}, "barrier_eV": {"HSE06": 2.16, "HISS": 2.32, "r²SCAN": 2.07, "r²SCAN+rVV10": 2.07, "RPBE": 2.12}, "reverse_barrier_eV": {"HSE06": 1.85, "HISS": 2.07, "r²SCAN": 1.84, "r²SCAN+rVV10": 1.83, "RPBE": 1.66}, "reaction_energy_eV": {"HSE06": 0.31, "HISS": 0.25, "r²SCAN": 0.23, "r²SCAN+rVV10": 0.24, "RPBE": 0.46}, "eV over the neutral site alone and H₂O in the gas": {"start": {"HSE06": -0.19, "HISS": -0.25, "r²SCAN": -0.42, "r²SCAN+rVV10": -0.63, "RPBE": 0.15}, "top": {"HSE06": 1.97, "HISS": 2.07, "r²SCAN": 1.65, "r²SCAN+rVV10": 1.43, "RPBE": 2.27}, "end": {"HSE06": 0.12, "HISS": 0.0, "r²SCAN": -0.19, "r²SCAN+rVV10": -0.39, "RPBE": 0.62}}, "agreement_of_the_functionals": {"spread_of_the_barrier": "0.25 eV, or 12% of HSE06's barrier", "all_give_the_reaction_energy_one_sign": true}, "paths": {"HSE06": {"distance_along_it_angstrom": [0.0, 0.95, 2.34, 2.62, 3.45, 4.39, 5.38], "uncorrected_energy_eV": [0.0, 0.1, 0.8, 1.11, 2.16, 0.72, 0.31], "lengths_angstrom": {"Si109–Si110": [2.49, 2.5, 2.63, 2.73, 3.04, 3.33, 3.33], "Si109–H239": [3.62, 2.98, 2.26, 2.15, 1.74, 1.5, 1.51], "Si110–O237": [3.3, 2.85, 2.32, 2.22, 1.88, 1.71, 1.69], "O237–H239": [0.96, 0.96, 0.96, 0.96, 1.21, 2.01, 2.14]}}, "r²SCAN": {"distance_along_it_angstrom": [0.0, 0.99, 1.71, 2.61, 3.31, 4.81, 5.04], "uncorrected_energy_eV": [0.0, 0.12, 0.41, 1.22, 2.07, 0.24, 0.23], "lengths_angstrom": {"Si109–Si110": [2.5, 2.5, 2.54, 2.78, 3.01, 3.27, 3.29], "Si109–H239": [3.57, 2.89, 2.48, 2.11, 1.74, 1.53, 1.52], "Si110–O237": [3.26, 2.82, 2.6, 2.26, 1.92, 1.7, 1.7], "O237–H239": [0.97, 0.96, 0.96, 0.97, 1.23, 2.16, 2.14]}}}, "hydrogen's_vibrations_in_r²SCAN": {"moving_atoms_with_all_others_held": ["H239"], "harmonic_modes_per_cm": {"start": [333, 1144, 3662], "top": ["1255i", 849, 1526], "end": [618, 1058, 1865]}, "zero_point_energy_to_add_eV": {"barrier": {"H": -0.171, "D": -0.121}, "reverse_barrier": {"H": -0.072, "D": -0.051}, "reaction_energy": {"H": -0.099, "D": -0.07}}}, "rates": {"about": "Estimates as (kT/h) exp(−barrier/kT), with any zero-point term above, and with no entropy or tunnelling. They are for atoms that already lie as at that end, so the supply of a reactant isn't in them. A barrier under 0.15 eV has none, nor has a path with no top between its ends, or an end that is held or that lies over a dip. The isotope ratio is from the harmonic partition functions of the modes above. An error of 0.1 eV is a factor of 18 at 125 °C, and of 6 at 400 °C.", "forward at 125 °C": {"log10_per_second": {"HSE06": -12.3, "HISS": -14.3, "r²SCAN": -11.1, "r²SCAN+rVV10": -11.1, "RPBE": -11.8}, "spread_in_decades": 3.2, "rate_over_that_with_D_for_every_moving_H": 5.0}, "forward at 400 °C": {"log10_per_second": {"HSE06": -1.7, "HISS": -2.9, "r²SCAN": -1.1, "r²SCAN+rVV10": -1.1, "RPBE": -1.4}, "spread_in_decades": 1.8, "rate_over_that_with_D_for_every_moving_H": 2.8}, "reverse at 125 °C": {"log10_per_second": {"HSE06": -9.6, "HISS": -12.4, "r²SCAN": -9.5, "r²SCAN+rVV10": -9.3, "RPBE": -7.2}, "spread_in_decades": 5.2, "rate_over_that_with_D_for_every_moving_H": 2.0}, "reverse at 400 °C": {"log10_per_second": {"HSE06": -0.2, "HISS": -1.8, "r²SCAN": -0.1, "r²SCAN+rVV10": 0.0, "RPBE": 1.3}, "spread_in_decades": 3.1, "rate_over_that_with_D_for_every_moving_H": 1.6}}, "electrons_in_HSE06": {"gap of Si, eV": 1.13, "start": {"iao_charges": {"O237": -0.79, "H238": 0.4, "H239": 0.4, "Si109": 0.57, "Si110": 0.57}}, "top": {"iao_charges": {"O237": -0.75, "H238": 0.4, "H239": 0.2, "Si109": 0.45, "Si110": 0.86}}, "end": {"iao_charges": {"O237": -0.85, "H238": 0.4, "H239": -0.17, "Si109": 0.73, "Si110": 1.02}}}, "ends_in_HSE06": {"start": [{"atom": "O237", "bonds_angstrom": {"H238": 0.96, "H239": 0.961}, "bond_angles_degrees": [105.0]}, {"atom": "H238", "bonds_angstrom": {"O237": 0.96}}, {"atom": "H239", "bonds_angstrom": {"O237": 0.961}}, {"atom": "Si109", "bonds_angstrom": {"O222": 1.644, "Si105": 2.389, "Si100": 2.436, "Si110": 2.495}, "bond_angles_degrees": [101.8, 106.4, 106.5, 106.9, 115.0, 118.8]}, {"atom": "Si110", "bonds_angstrom": {"O224": 1.648, "Si101": 2.345, "Si102": 2.379, "Si109": 2.495}, "bond_angles_degrees": [101.6, 103.9, 106.0, 109.9, 111.2, 123.5]}], "end": [{"atom": "O237", "bonds_angstrom": {"H238": 0.963, "Si110": 1.688}, "bond_angles_degrees": [113.2]}, {"atom": "H238", "bonds_angstrom": {"O237": 0.963}}, {"atom": "H239", "bonds_angstrom": {"Si109": 1.506}}, {"atom": "Si109", "bonds_angstrom": {"H239": 1.506, "O222": 1.626, "Si100": 2.364, "Si105": 2.371}, "bond_angles_degrees": [87.1, 108.2, 108.3, 108.9, 114.7, 126.2]}, {"atom": "Si110", "bonds_angstrom": {"O224": 1.653, "O237": 1.688, "Si102": 2.348, "Si101": 2.41}, "bond_angles_degrees": [94.2, 94.6, 100.8, 108.1, 123.8, 139.2]}]}, "near_atoms_in_HSE06_angstrom": {"start": {"H239": [1.83, -0.48, 1.78], "O237": [1.26, 0.27, 1.58], "Si109": [-0.79, -1.11, -0.64], "Si110": [-0.79, 1.38, -0.76], "H238": [1.72, 1.03, 1.94], "O222": [-0.58, -1.84, 0.82], "Si105": [1.12, -1.67, -1.96], "Si102": [1.25, 1.98, -1.83], "O224": [-1.09, 2.35, 0.53], "O231": [-2.9, -0.02, 1.76], "Si180": [-0.59, -2.45, 2.32], "Si114": [3.13, -1.04, -0.92], "O191": [-1.18, -1.19, 3.27], "O206": [-1.15, 1.64, 3.0], "Si111": [3.3, 1.31, -0.76], "Si169": [-0.68, 2.88, 1.99], "Si176": [-2.04, 0.23, 3.12], "Si101": [-2.6, 1.88, -2.16], "O223": [0.93, 3.18, 1.9], "Si100": [-2.75, -1.86, -1.88], "O205": [3.53, -1.54, 0.64], "H119": [-0.76, -3.8, -0.69], "O197": [3.84, 1.51, 0.78], "N132": [0.99, -2.95, 2.86], "Si92": [-2.7, -0.04, -3.45], "N136": [-4.74, -0.06, -0.28], "Si116": [-4.55, 1.59, -0.93], "H150": [3.66, 1.37, 3.2], "Si149": [4.68, 1.6, 2.17]}, "top, those over 0.1 Å from the start": {"H239": [0.0, 0.0, 0.0], "O237": [0.32, 0.84, 0.81], "Si109": [-0.78, -1.38, -0.73], "Si110": [-0.62, 1.66, -0.6], "H238": [1.25, 1.1, 0.94], "O222": [-0.54, -2.02, 0.78], "Si105": [1.16, -1.76, -2.01], "Si102": [1.33, 2.02, -1.89], "O224": [-1.22, 2.8, 0.45], "O191": [-1.16, -1.12, 3.19], "O206": [-1.25, 1.72, 2.91], "Si169": [-0.76, 3.02, 1.99], "Si101": [-2.51, 1.82, -2.07]}, "end, those over 0.1 Å from the start": {"H239": [-1.34, -0.11, -0.75], "O237": [0.2, 0.73, 0.49], "Si109": [-0.88, -1.54, -0.73], "Si110": [-0.55, 1.77, -0.6], "H238": [0.94, 1.14, 0.95], "O222": [-0.56, -1.98, 0.8], "Si102": [1.37, 2.1, -1.92], "O224": [-1.17, 2.91, 0.43], "O206": [-1.23, 1.71, 2.86], "Si169": [-0.75, 3.05, 1.99], "Si101": [-2.47, 1.81, -2.06], "Si100": [-2.85, -2.05, -1.95]}}, "other_routes_in_r²SCAN": ["Its top lies 0.23 eV under the given one's, and in it Si109–H239 also forms, Si111–O237 also forms and Si109–O237 doesn't change as named.", "Its top lies 0.02 eV over the given one's."], "run_times": ["r²SCAN relaxation in our DFT code (236 atoms): 60 s on 16 vCPUs (AMD EPYC).", "r²SCAN single point with a search for lower states in our DFT code, 4 runs (236 to 239 atoms): 93 to 223 s each on 16 vCPUs (AMD EPYC, Intel Xeon).", "sketches of the reaction's routes from a model of springs: 5 s on 2 vCPUs (AMD EPYC).", "searches for saddles and their ends with a learned potential, and not DFT (239 atoms): 114 s on one shared H100.", "r²SCAN single point in our DFT code, 4 runs (239 atoms): 27 to 64 s each on 16 vCPUs (AMD EPYC, Intel Xeon).", "r²SCAN relaxation of a reaction's end in our DFT code, 8 runs (239 atoms): 63 to 155 s each on 16 vCPUs (AMD EPYC, Intel Xeon).", "r²SCAN elastic band in our DFT code, 3 runs (239 atoms): 623 to 1,068 s each on 16 vCPUs (AMD EPYC, Intel Xeon).", "HSE06 relaxation in our DFT code (236 atoms): 245 s on 16 vCPUs (AMD EPYC).", "HSE06 single point with a search for lower states in our DFT code, 4 runs (236 to 239 atoms): 28 to 29 s each on one H200.", "HSE06 relaxation of a reaction's end in our DFT code (239 atoms): 14 s on one H200.", "HSE06 relaxation of a reaction's end in our DFT code (239 atoms): 326 s on 16 vCPUs (Intel Xeon).", "HSE06 elastic band in our DFT code (239 atoms): 88 s on one H200.", "HISS single point with a search for lower states in our DFT code, 4 runs (236 to 239 atoms): 43 to 48 s each on one H200.", "RPBE single point with a search for lower states in our DFT code, 4 runs (236 to 239 atoms): 58 to 129 s each on 16 vCPUs (AMD EPYC, Intel Xeon).", "r²SCAN+rVV10 single point with a search for lower states in our DFT code, 4 runs (236 to 239 atoms): 105 to 316 s each on 16 vCPUs (AMD EPYC, Intel Xeon).", "r²SCAN displacements of hydrogen in our DFT code, 3 runs (239 atoms): 94 to 177 s each on 16 vCPUs (AMD EPYC, Intel Xeon)."]}